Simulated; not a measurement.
{"material": "amorphous Ge₀.₈Al₀.₂O₁.₉ on 4H-SiC", "family": "amorphous insulators on GaN and silicon carbide", "design": {"channel": "4H-SiC", "host": "Ge", "guest": "Al", "share": 0.2, "nitrogen": 0}, "what": "one periodic stack of amorphous Ge₀.₈Al₀.₂O₁.₉ and 4H-SiC(0001), with two interfaces", "formula": "Al8C120Ge32H24O88Si120", "method": "Quenched from the melt with the learned potential PET-MAD, and partly relaxed in r²SCAN with the channel's inner planes held. The barriers use this stack's line-up, HSE06 edges for the channel, and dielectric-dependent PBE0 edges for the vibrating glass. The channel is two mirrored halves, whose backs are capped with hydrogen and face each other across a gap.", "check_against_measurements": {"summary": "Barriers for holes were compared with 18 photoemission values from three groups, mostly of simple oxides on GaN. A change of insulator within one group's values was 0.63 eV off, against 1.03 eV for predicting no change, but among the metal oxides alone it was hardly better than predicting no change. Barriers for electrons failed the same check (1.6 eV off, no better than no change), and oxynitrides, the interface's own dipole and the other properties are unchecked.", "properties": {"barrier for holes": {"bar": "missed, with an error in a change of 0.63 eV, where 0.5 was allowed and predicting no change gives 1.03", "least_change_taken_as_resolved": "0.65 eV"}}, "failed": {"barrier for electrons": "an error in a change of 1.63 eV, against a bar of 0.50 and 1.60 for predicting no change"}}, "known_limit": "Against 12 measured cases on GaN and SiC, ten of this method's conduction edges were within about 0.8 eV, as often high as low. MgO's was about 3 eV too low, and that of an oxide of Al and Ti 1.5 eV too high. So a change in the barrier for electrons between insulators was no better than predicting none.", "caveats": ["By our own rule, a cell is partly crystallised if its cations' strongest Bragg peak is over half a perfect crystal's. Glassy ones have 0.15 to 0.4 of it, and some lie between.", "The hybrid's gaps of these glasses can miss those of real films by about 2 eV either way. Silica's is 9.9 eV against a measured 8.9 (Afanas'ev and Stesmans, 2000), and MgO's barriers on GaN are 2.3 eV for holes and 0.1 for electrons, against a measured 1.2 and 2.8 (Supardan and colleagues, 2019)."], "quench_ps": 14.1, "partly_crystallised": false, "strongest_bragg_peak_of_the_cations": 0.229, "barriers_ev": {"electrons": 0.989, "holes": 2.428}, "r2scan_gap_at_one_k_point_ev": 0.007, "largest_force_left_ev_angstrom": 0.073, "structure_from_learned_potential": {"lattice_angstrom": [[9.228, 5.328, 0.0], [-9.228, 5.328, 0.0], [0.0, 0.0, 48.756]], "sites_fractional": [["Si", 0.0022, 0.5054, 0.5632], ["Si", 0.171, 0.8383, 0.5618], ["Si", 0.0009, 0.0093, 0.5633], ["Si", 0.1709, 0.3371, 0.562], ["Si", 0.3387, 0.6688, 0.5621], ["Si", 0.3348, 0.1678, 0.5627], ["Si", 0.5076, 0.4992, 0.5624], ["Si", 0.6667, 0.8352, 0.5623], ["Si", 0.5055, 0.0027, 0.562], ["Si", 0.6692, 0.3316, 0.5631], ["Si", 0.8374, 0.6716, 0.5618], ["Si", 0.835, 0.1688, 0.5622], ["C", 0.1702, 0.669, 0.5495], ["C", 0.3369, 0.0024, 0.5495], ["C", 0.169, 0.1696, 0.5491], ["C", 0.3391, 0.5016, 0.5496], ["C", 0.5018, 0.8345, 0.5486], ["C", 0.5026, 0.3322, 0.5493], ["C", 0.6699, 0.6694, 0.5494], ["C", 0.8332, 0.0014, 0.5492], ["C", 0.6706, 0.1687, 0.5482], ["C", 0.8349, 0.5024, 0.5495], ["C", 0.0035, 0.8407, 0.5496], ["C", 0.0028, 0.3377, 0.5499], ["Si", 0.1671, 0.6669, 0.5108], ["Si", 0.3339, 0.0005, 0.5108], ["Si", 0.1669, 0.1669, 0.5107], ["Si", 0.3344, 0.5001, 0.5108], ["Si", 0.5003, 0.8336, 0.5104], ["Si", 0.5004, 0.3328, 0.5108], ["Si", 0.6672, 0.6671, 0.5107], ["Si", 0.833, 1.0, 0.5107], ["Si", 0.6674, 0.1671, 0.5104], ["Si", 0.8334, 0.5, 0.5109], ["Si", 0.0005, 0.8351, 0.5108], ["Si", 0.0001, 0.3344, 0.5109], ["C", 0.1667, 0.5, 0.4976], ["C", 0.3333, 0.8333, 0.4976], ["C", 0.1667, 1.0, 0.4976], ["C", 0.3333, 0.3333, 0.4976], ["C", 0.5, 0.6667, 0.4976], ["C", 0.5, 0.1667, 0.4976], ["C", 0.6667, 0.5, 0.4976], ["C", 0.8333, 0.8333, 0.4976], ["C", 0.6667, 1.0, 0.4976], ["C", 0.8333, 0.3333, 0.4976], ["C", 0.0, 0.6667, 0.4976], ["C", 0.0, 0.1667, 0.4976], ["Si", 0.1667, 0.5, 0.4588], ["Si", 0.3333, 0.8333, 0.4588], ["Si", 0.1667, 1.0, 0.4588], ["Si", 0.3333, 0.3333, 0.4588], ["Si", 0.5, 0.6667, 0.4588], ["Si", 0.5, 0.1667, 0.4588], ["Si", 0.6667, 0.5, 0.4588], ["Si", 0.8333, 0.8333, 0.4588], ["Si", 0.6667, 1.0, 0.4588], ["Si", 0.8333, 0.3333, 0.4588], ["Si", 0.0, 0.6667, 0.4588], ["Si", 0.0, 0.1667, 0.4588], ["C", 0.1667, 0.6667, 0.4459], ["C", 0.3333, 0.0, 0.4459], ["C", 0.1667, 0.1667, 0.4459], ["C", 0.3333, 0.5, 0.4459], ["C", 0.5, 0.8333, 0.4459], ["C", 0.5, 0.3333, 0.4459], ["C", 0.6667, 0.6667, 0.4459], ["C", 0.8333, 0.0, 0.4459], ["C", 0.6667, 0.1667, 0.4459], ["C", 0.8333, 0.5, 0.4459], ["C", 0.0, 0.8333, 0.4459], ["C", 0.0, 0.3333, 0.4459], ["Si", 0.1667, 0.6667, 0.4071], ["Si", 0.3333, 0.0, 0.4071], ["Si", 0.1667, 0.1667, 0.4071], ["Si", 0.3333, 0.5, 0.4071], ["Si", 0.5, 0.8333, 0.4071], ["Si", 0.5, 0.3333, 0.4071], ["Si", 0.6667, 0.6667, 0.4071], ["Si", 0.8333, 0.0, 0.4071], ["Si", 0.6667, 0.1667, 0.4071], ["Si", 0.8333, 0.5, 0.4071], ["Si", 0.0, 0.8333, 0.4071], ["Si", 0.0, 0.3333, 0.4071], ["C", 1.0, 0.5, 0.3943], ["C", 0.1667, 0.8333, 0.3943], ["C", 0.0, 0.0, 0.3943], ["C", 0.1667, 0.3333, 0.3943], ["C", 0.3333, 0.6667, 0.3943], ["C", 0.3333, 0.1667, 0.3943], ["C", 0.5, 0.5, 0.3943], ["C", 0.6667, 0.8333, 0.3943], ["C", 0.5, 1.0, 0.3943], ["C", 0.6667, 0.3333, 0.3943], ["C", 0.8333, 0.6667, 0.3943], ["C", 0.8333, 0.1667, 0.3943], ["Si", 1.0, 0.5, 0.3555], ["Si", 0.1667, 0.8333, 0.3555], ["Si", 0.0, 0.0, 0.3555], ["Si", 0.1667, 0.3333, 0.3555], ["Si", 0.3333, 0.6667, 0.3555], ["Si", 0.3333, 0.1667, 0.3555], ["Si", 0.5, 0.5, 0.3555], ["Si", 0.6667, 0.8333, 0.3555], ["Si", 0.5, 1.0, 0.3555], ["Si", 0.6667, 0.3333, 0.3555], ["Si", 0.8333, 0.6667, 0.3555], ["Si", 0.8333, 0.1667, 0.3555], ["C", 0.1667, 0.6667, 0.3426], ["C", 0.3333, 0.0, 0.3426], ["C", 0.1667, 0.1667, 0.3426], ["C", 0.3333, 0.5, 0.3426], ["C", 0.5, 0.8333, 0.3426], ["C", 0.5, 0.3333, 0.3426], ["C", 0.6667, 0.6667, 0.3426], ["C", 0.8333, 0.0, 0.3426], ["C", 0.6667, 0.1667, 0.3426], ["C", 0.8333, 0.5, 0.3426], ["C", 0.0, 0.8333, 0.3426], ["C", 0.0, 0.3333, 0.3426], ["H", 0.1667, 0.6667, 0.3206], ["H", 0.3333, 0.0, 0.3206], ["H", 0.1667, 0.1667, 0.3206], ["H", 0.3333, 0.5, 0.3206], ["H", 0.5, 0.8333, 0.3206], ["H", 0.5, 0.3333, 0.3206], ["H", 0.6667, 0.6667, 0.3206], ["H", 0.8333, 0.0, 0.3206], ["H", 0.6667, 0.1667, 0.3206], ["H", 0.8333, 0.5, 0.3206], ["H", 0.0, 0.8333, 0.3206], ["H", 0.0, 0.3333, 0.3206], ["Si", 0.0002, 0.5074, 0.9989], ["Si", 0.1724, 0.8411, 0.9993], ["Si", 0.9969, 0.0085, 0.9991], ["Si", 0.1665, 0.3406, 0.9996], ["Si", 0.3345, 0.6714, 0.0006], ["Si", 0.3288, 0.1697, 0.9994], ["Si", 0.4993, 0.5094, 0.9992], ["Si", 0.6681, 0.8363, 0.0009], ["Si", 0.5009, 0.9998, 0.0011], ["Si", 0.66, 0.3272, 0.9999], ["Si", 0.826, 0.6612, 0.9985], ["Si", 0.8287, 0.1658, 0.0001], ["C", 0.167, 0.672, 0.0129], ["C", 0.3354, 0.0055, 0.0134], ["C", 0.1643, 0.1714, 0.013], ["C", 0.3325, 0.5041, 0.0134], ["C", 0.5007, 0.8346, 0.0143], ["C", 0.4972, 0.338, 0.0118], ["C", 0.667, 0.6694, 0.0134], ["C", 0.8324, 0.002, 0.014], ["C", 0.664, 0.1663, 0.0142], ["C", 0.8292, 0.4977, 0.0124], ["C", 0.9983, 0.8354, 0.0102], ["C", 0.9976, 0.3372, 0.012], ["Si", 0.1667, 0.6677, 0.0513], ["Si", 0.3338, 0.001, 0.0516], ["Si", 0.1661, 0.1675, 0.0513], ["Si", 0.3333, 0.5006, 0.0515], ["Si", 0.5002, 0.8335, 0.052], ["Si", 0.4994, 0.3343, 0.0509], ["Si", 0.6669, 0.667, 0.0515], ["Si", 0.8334, 0.0003, 0.0518], ["Si", 0.6662, 0.1666, 0.0519], ["Si", 0.8326, 0.4993, 0.0511], ["Si", 0.9995, 0.8336, 0.0503], ["Si", 0.9995, 0.3342, 0.0509], ["C", 0.1667, 0.5, 0.0644], ["C", 0.3333, 0.8333, 0.0644], ["C", 0.1667, 1.0, 0.0644], ["C", 0.3333, 0.3333, 0.0644], ["C", 0.5, 0.6667, 0.0644], ["C", 0.5, 0.1667, 0.0644], ["C", 0.6667, 0.5, 0.0644], ["C", 0.8333, 0.8333, 0.0644], ["C", 0.6667, 1.0, 0.0644], ["C", 0.8333, 0.3333, 0.0644], ["C", 0.0, 0.6667, 0.0644], ["C", 0.0, 0.1667, 0.0644], ["Si", 0.1667, 0.5, 0.1033], ["Si", 0.3333, 0.8333, 0.1033], ["Si", 0.1667, 1.0, 0.1033], ["Si", 0.3333, 0.3333, 0.1033], ["Si", 0.5, 0.6667, 0.1033], ["Si", 0.5, 0.1667, 0.1033], ["Si", 0.6667, 0.5, 0.1033], ["Si", 0.8333, 0.8333, 0.1033], ["Si", 0.6667, 1.0, 0.1033], ["Si", 0.8333, 0.3333, 0.1033], ["Si", 0.0, 0.6667, 0.1033], ["Si", 0.0, 0.1667, 0.1033], ["C", 0.1667, 0.6667, 0.1162], ["C", 0.3333, 0.0, 0.1162], ["C", 0.1667, 0.1667, 0.1162], ["C", 0.3333, 0.5, 0.1162], ["C", 0.5, 0.8333, 0.1162], ["C", 0.5, 0.3333, 0.1162], ["C", 0.6667, 0.6667, 0.1162], ["C", 0.8333, 0.0, 0.1162], ["C", 0.6667, 0.1667, 0.1162], ["C", 0.8333, 0.5, 0.1162], ["C", 0.0, 0.8333, 0.1162], ["C", 0.0, 0.3333, 0.1162], ["Si", 0.1667, 0.6667, 0.1549], ["Si", 0.3333, 0.0, 0.1549], ["Si", 0.1667, 0.1667, 0.1549], ["Si", 0.3333, 0.5, 0.1549], ["Si", 0.5, 0.8333, 0.1549], ["Si", 0.5, 0.3333, 0.1549], ["Si", 0.6667, 0.6667, 0.1549], ["Si", 0.8333, 0.0, 0.1549], ["Si", 0.6667, 0.1667, 0.1549], ["Si", 0.8333, 0.5, 0.1549], ["Si", 0.0, 0.8333, 0.1549], ["Si", 0.0, 0.3333, 0.1549], ["C", 1.0, 0.5, 0.1677], ["C", 0.1667, 0.8333, 0.1677], ["C", 0.0, 0.0, 0.1677], ["C", 0.1667, 0.3333, 0.1677], ["C", 0.3333, 0.6667, 0.1677], ["C", 0.3333, 0.1667, 0.1677], ["C", 0.5, 0.5, 0.1677], ["C", 0.6667, 0.8333, 0.1677], ["C", 0.5, 1.0, 0.1677], ["C", 0.6667, 0.3333, 0.1677], ["C", 0.8333, 0.6667, 0.1677], ["C", 0.8333, 0.1667, 0.1677], ["Si", 1.0, 0.5, 0.2066], ["Si", 0.1667, 0.8333, 0.2066], ["Si", 0.0, 0.0, 0.2066], ["Si", 0.1667, 0.3333, 0.2066], ["Si", 0.3333, 0.6667, 0.2066], ["Si", 0.3333, 0.1667, 0.2066], ["Si", 0.5, 0.5, 0.2066], ["Si", 0.6667, 0.8333, 0.2066], ["Si", 0.5, 1.0, 0.2066], ["Si", 0.6667, 0.3333, 0.2066], ["Si", 0.8333, 0.6667, 0.2066], ["Si", 0.8333, 0.1667, 0.2066], ["C", 0.1667, 0.6667, 0.2195], ["C", 0.3333, 0.0, 0.2195], ["C", 0.1667, 0.1667, 0.2195], ["C", 0.3333, 0.5, 0.2195], ["C", 0.5, 0.8333, 0.2195], ["C", 0.5, 0.3333, 0.2195], ["C", 0.6667, 0.6667, 0.2195], ["C", 0.8333, 0.0, 0.2195], ["C", 0.6667, 0.1667, 0.2195], ["C", 0.8333, 0.5, 0.2195], ["C", 0.0, 0.8333, 0.2195], ["C", 0.0, 0.3333, 0.2195], ["H", 0.1667, 0.6667, 0.2415], ["H", 0.3333, 0.0, 0.2415], ["H", 0.1667, 0.1667, 0.2415], ["H", 0.3333, 0.5, 0.2415], ["H", 0.5, 0.8333, 0.2415], ["H", 0.5, 0.3333, 0.2415], ["H", 0.6667, 0.6667, 0.2415], ["H", 0.8333, 0.0, 0.2415], ["H", 0.6667, 0.1667, 0.2415], ["H", 0.8333, 0.5, 0.2415], ["H", 0.0, 0.8333, 0.2415], ["H", 0.0, 0.3333, 0.2415], ["Ge", 0.5033, 0.7432, 0.6169], ["O", 0.218, 0.6009, 0.6556], ["Ge", 0.7357, 0.564, 0.9326], ["O", 0.5455, 0.8975, 0.737], ["O", 0.9287, 0.7821, 0.7514], ["O", 0.3673, 0.9109, 0.8032], ["O", 0.7583, 0.8415, 0.7122], ["O", 0.8418, 0.0573, 0.9194], ["O", 0.0547, 0.4342, 0.9199], ["O", 0.5087, 0.0674, 0.8496], ["O", 0.1881, 0.8761, 0.8475], ["O", 0.9948, 0.0352, 0.5964], ["Al", 0.72, 0.9699, 0.7255], ["O", 0.8114, 0.3186, 0.8826], ["O", 0.9164, 0.4532, 0.6724], ["Ge", 0.7757, 0.1532, 0.8959], ["Ge", 0.1798, 0.5047, 0.7218], ["Al", 0.2323, 0.011, 0.9434], ["O", 0.6489, 0.1298, 0.6452], ["Ge", 0.1942, 0.406, 0.9319], ["O", 0.3503, 0.6682, 0.5955], ["O", 0.3162, 0.2111, 0.7115], ["O", 0.7383, 0.0358, 0.8154], ["O", 0.5609, 0.2315, 0.797], ["O", 0.0019, 0.7401, 0.8042], ["Al", 0.3604, 0.8294, 0.945], ["O", 0.6707, 0.3131, 0.596], ["Ge", 0.8588, 0.6864, 0.7814], ["O", 0.4175, 0.6714, 0.787], ["O", 0.6436, 0.2994, 0.9671], ["O", 0.4662, 0.447, 0.8044], ["O", 0.9405, 0.5905, 0.856], ["Ge", 0.0093, 0.0716, 0.9306], ["Ge", 0.0629, 0.4301, 0.6634], ["O", 0.5054, 0.9837, 0.9676], ["O", 0.7193, 0.7227, 0.7969], ["Ge", 0.4894, 0.5779, 0.7187], ["O", 0.0279, 0.4214, 0.7435], ["O", 0.007, 0.534, 0.9664], ["O", 0.5463, 0.4779, 0.6994], ["Ge", 0.3762, 0.7351, 0.6719], ["O", 0.4739, 0.8373, 0.6428], ["O", 0.7861, 0.2466, 0.7698], ["O", 0.5622, 0.2168, 0.6875], ["Ge", 0.3624, 0.7474, 0.8124], ["O", 0.7809, 0.1495, 0.7128], ["O", 0.526, 0.6288, 0.6399], ["Ge", 0.5046, 0.3027, 0.7097], ["O", 0.1434, 0.2376, 0.9175], ["O", 0.9592, 0.9611, 0.7994], ["O", 0.32, 0.4853, 0.7356], ["Ge", 0.0083, 0.6866, 0.61], ["O", 0.1708, 0.358, 0.9669], ["Al", 0.3836, 0.871, 0.7242], ["O", 0.6689, 0.8407, 0.9675], ["O", 0.9927, 0.0319, 0.9664], ["Ge", 0.8991, 0.8078, 0.7167], ["O", 0.1171, 0.3845, 0.6938], ["Ge", 0.0465, 0.5875, 0.9311], ["Ge", 0.8769, 0.5899, 0.6656], ["Ge", 0.0244, 0.1029, 0.7762], ["O", 0.6675, 0.6745, 0.9219], ["O", 0.4776, 0.6883, 0.6934], ["O", 0.3424, 0.6843, 0.9676], ["O", 0.311, 0.1598, 0.9666], ["Ge", 0.5361, 0.6034, 0.7842], ["O", 0.1705, 0.3383, 0.5953], ["Ge", 0.6105, 0.9848, 0.8427], ["O", 0.9913, 0.2887, 0.6398], ["O", 0.1465, 0.1546, 0.6407], ["O", 0.8911, 0.0785, 0.75], ["O", 0.5249, 0.0101, 0.5947], ["Ge", 0.4959, 0.0742, 0.6644], ["O", 0.3627, 0.5397, 0.9215], ["Ge", 0.8851, 0.2446, 0.7402], ["O", 0.3082, 0.9665, 0.7381], ["Ge", 0.8197, 0.888, 0.8245], ["O", 0.7179, 0.0161, 0.872], ["O", 0.3291, 0.163, 0.5957], ["O", 0.6637, 0.1362, 0.9241], ["O", 0.8687, 0.6573, 0.6974], ["O", 0.1864, 0.6296, 0.824], ["O", 0.1785, 0.1206, 0.7612], ["Al", 0.6728, 0.995, 0.9477], ["O", 0.5274, 0.4964, 0.5952], ["Al", 0.8536, 0.2187, 0.8022], ["O", 0.0646, 0.9593, 0.7089], ["O", 0.8563, 0.3344, 0.8262], ["Al", 0.6735, 0.1615, 0.6107], ["O", 0.8054, 0.1417, 0.968], ["O", 0.6581, 0.83, 0.596], ["O", 0.5911, 0.6175, 0.7499], ["Ge", 0.5101, 0.3222, 0.8193], ["O", 0.0816, 0.9634, 0.9227], ["O", 0.2061, 0.8643, 0.9662], ["Ge", 0.5654, 0.4948, 0.6303], ["O", 0.5212, 0.8349, 0.9289], ["O", 0.4153, 0.9108, 0.6868], ["Al", 0.6722, 0.3267, 0.7698], ["Ge", 0.8053, 0.4079, 0.8517], ["O", 0.8344, 0.171, 0.5959], ["O", 0.73, 0.529, 0.6436], ["Ge", 0.3085, 0.1653, 0.6312], ["Ge", 0.3444, 0.0094, 0.8306], ["O", 0.8044, 0.6357, 0.9659], ["O", 0.5919, 0.3128, 0.7395], ["O", 0.6016, 0.386, 0.921], ["O", 0.5024, 0.5339, 0.9664], ["O", 0.4955, 0.7979, 0.8386], ["Ge", 0.5589, 0.2192, 0.9355], ["O", 0.8957, 0.5889, 0.9176], ["O", 0.446, 0.3287, 0.6443], ["O", 0.0193, 0.7175, 0.6448], ["O", 0.3342, 0.0355, 0.6477], ["O", 0.0232, 0.2436, 0.7935], ["Ge", 0.5191, 0.6679, 0.9403], ["Ge", 0.075, 0.7035, 0.8328], ["O", 0.2427, 0.6875, 0.7152], ["O", 0.8528, 0.6803, 0.5953], ["O", 0.341, 0.1721, 0.8303], ["O", 0.1625, 0.8335, 0.5954], ["O", 0.3971, 0.0616, 0.9266], ["Ge", 0.0478, 0.1972, 0.6169], ["Ge", 0.2144, 0.0541, 0.7305], ["O", 0.0052, 0.5286, 0.5968], ["O", 0.6386, 0.4021, 0.8465], ["O", 0.2101, 0.7379, 0.9229], ["O", 0.7673, 0.5029, 0.7813]]}, "structure_after_r2scan": {"lattice_angstrom": [[9.228, 5.328, 0.0], [-9.228, 5.328, 0.0], [0.0, 0.0, 48.756]], "sites_fractional": [["Si", 0.0008, 0.5019, 0.5632], ["Si", 0.1687, 0.8346, 0.5621], ["Si", 0.9989, 0.005, 0.5628], ["Si", 0.1696, 0.3332, 0.5622], ["Si", 0.3374, 0.6657, 0.5623], ["Si", 0.3332, 0.164, 0.5627], ["Si", 0.5061, 0.4957, 0.5623], ["Si", 0.6646, 0.8325, 0.5626], ["Si", 0.5025, 0.9993, 0.5619], ["Si", 0.6672, 0.3283, 0.5633], ["Si", 0.8359, 0.6686, 0.5621], ["Si", 0.8322, 0.1658, 0.5621], ["C", 0.1685, 0.6657, 0.5496], ["C", 0.3337, 0.9983, 0.5494], ["C", 0.1671, 0.1659, 0.5491], ["C", 0.3369, 0.4978, 0.5497], ["C", 0.4995, 0.8311, 0.5486], ["C", 0.5002, 0.3282, 0.5492], ["C", 0.668, 0.6663, 0.5496], ["C", 0.8305, 0.9978, 0.5492], ["C", 0.667, 0.1649, 0.548], ["C", 0.8323, 0.4984, 0.5497], ["C", 0.001, 0.8367, 0.5495], ["C", 0.001, 0.3341, 0.5501], ["Si", 0.1675, 0.6668, 0.5109], ["Si", 0.3337, 0.0, 0.5108], ["Si", 0.1672, 0.1667, 0.5107], ["Si", 0.3344, 0.4998, 0.5109], ["Si", 0.5004, 0.8335, 0.5105], ["Si", 0.5004, 0.3325, 0.5108], ["Si", 0.6674, 0.6671, 0.5108], ["Si", 0.8328, 0.9996, 0.5107], ["Si", 0.6672, 0.167, 0.5103], ["Si", 0.8331, 0.4996, 0.511], ["Si", 0.0006, 0.8349, 0.5108], ["Si", 0.0003, 0.3341, 0.511], ["C", 0.1667, 0.5, 0.4976], ["C", 0.3333, 0.8333, 0.4976], ["C", 0.1667, 1.0, 0.4976], ["C", 0.3333, 0.3333, 0.4976], ["C", 0.5, 0.6667, 0.4976], ["C", 0.5, 0.1667, 0.4976], ["C", 0.6667, 0.5, 0.4976], ["C", 0.8333, 0.8333, 0.4976], ["C", 0.6667, 1.0, 0.4976], ["C", 0.8333, 0.3333, 0.4976], ["C", 0.0, 0.6667, 0.4976], ["C", 0.0, 0.1667, 0.4976], ["Si", 0.1667, 0.5, 0.4588], ["Si", 0.3333, 0.8333, 0.4588], ["Si", 0.1667, 1.0, 0.4588], ["Si", 0.3333, 0.3333, 0.4588], ["Si", 0.5, 0.6667, 0.4588], ["Si", 0.5, 0.1667, 0.4588], ["Si", 0.6667, 0.5, 0.4588], ["Si", 0.8333, 0.8333, 0.4588], ["Si", 0.6667, 1.0, 0.4588], ["Si", 0.8333, 0.3333, 0.4588], ["Si", 0.0, 0.6667, 0.4588], ["Si", 0.0, 0.1667, 0.4588], ["C", 0.1667, 0.6667, 0.4459], ["C", 0.3333, 0.0, 0.4459], ["C", 0.1667, 0.1667, 0.4459], ["C", 0.3333, 0.5, 0.4459], ["C", 0.5, 0.8333, 0.4459], ["C", 0.5, 0.3333, 0.4459], ["C", 0.6667, 0.6667, 0.4459], ["C", 0.8333, 0.0, 0.4459], ["C", 0.6667, 0.1667, 0.4459], ["C", 0.8333, 0.5, 0.4459], ["C", 0.0, 0.8333, 0.4459], ["C", 0.0, 0.3333, 0.4459], ["Si", 0.1667, 0.6667, 0.4071], ["Si", 0.3333, 0.0, 0.4071], ["Si", 0.1667, 0.1667, 0.4071], ["Si", 0.3333, 0.5, 0.4071], ["Si", 0.5, 0.8333, 0.4071], ["Si", 0.5, 0.3333, 0.4071], ["Si", 0.6667, 0.6667, 0.4071], ["Si", 0.8333, 0.0, 0.4071], ["Si", 0.6667, 0.1667, 0.4071], ["Si", 0.8333, 0.5, 0.4071], ["Si", 0.0, 0.8333, 0.4071], ["Si", 0.0, 0.3333, 0.4071], ["C", 1.0, 0.5, 0.3943], ["C", 0.1667, 0.8333, 0.3943], ["C", 0.0, 0.0, 0.3943], ["C", 0.1667, 0.3333, 0.3943], ["C", 0.3333, 0.6667, 0.3943], ["C", 0.3333, 0.1667, 0.3943], ["C", 0.5, 0.5, 0.3943], ["C", 0.6667, 0.8333, 0.3943], ["C", 0.5, 1.0, 0.3943], ["C", 0.6667, 0.3333, 0.3943], ["C", 0.8333, 0.6667, 0.3943], ["C", 0.8333, 0.1667, 0.3943], ["Si", 1.0, 0.5, 0.3555], ["Si", 0.1667, 0.8333, 0.3555], ["Si", 0.0, 0.0, 0.3555], ["Si", 0.1667, 0.3333, 0.3555], ["Si", 0.3333, 0.6667, 0.3555], ["Si", 0.3333, 0.1667, 0.3555], ["Si", 0.5, 0.5, 0.3555], ["Si", 0.6667, 0.8333, 0.3555], ["Si", 0.5, 1.0, 0.3555], ["Si", 0.6667, 0.3333, 0.3555], ["Si", 0.8333, 0.6667, 0.3555], ["Si", 0.8333, 0.1667, 0.3555], ["C", 0.1667, 0.6667, 0.3426], ["C", 0.3333, 0.0, 0.3426], ["C", 0.1667, 0.1667, 0.3426], ["C", 0.3333, 0.5, 0.3426], ["C", 0.5, 0.8333, 0.3426], ["C", 0.5, 0.3333, 0.3426], ["C", 0.6667, 0.6667, 0.3426], ["C", 0.8333, 0.0, 0.3426], ["C", 0.6667, 0.1667, 0.3426], ["C", 0.8333, 0.5, 0.3426], ["C", 0.0, 0.8333, 0.3426], ["C", 0.0, 0.3333, 0.3426], ["H", 0.1667, 0.6667, 0.3206], ["H", 0.3333, 0.0, 0.3206], ["H", 0.1667, 0.1667, 0.3206], ["H", 0.3333, 0.5, 0.3206], ["H", 0.5, 0.8333, 0.3206], ["H", 0.5, 0.3333, 0.3206], ["H", 0.6667, 0.6667, 0.3206], ["H", 0.8333, 0.0, 0.3206], ["H", 0.6667, 0.1667, 0.3206], ["H", 0.8333, 0.5, 0.3206], ["H", 0.0, 0.8333, 0.3206], ["H", 0.0, 0.3333, 0.3206], ["Si", 0.0015, 0.5066, 0.9985], ["Si", 0.1736, 0.8396, 0.999], ["Si", 0.9981, 0.0064, 0.9991], ["Si", 0.1676, 0.3388, 0.9993], ["Si", 0.3345, 0.6687, 0.0006], ["Si", 0.3293, 0.1678, 0.9992], ["Si", 0.5007, 0.5073, 0.9989], ["Si", 0.669, 0.834, 0.0009], ["Si", 0.5013, 0.9977, 0.0008], ["Si", 0.6611, 0.3259, 0.9995], ["Si", 0.828, 0.6608, 0.9982], ["Si", 0.8303, 0.1647, 0.9999], ["C", 0.1666, 0.6697, 0.0128], ["C", 0.3356, 0.0034, 0.0132], ["C", 0.1642, 0.1694, 0.0129], ["C", 0.3325, 0.5012, 0.0132], ["C", 0.5005, 0.8319, 0.0141], ["C", 0.4973, 0.3355, 0.0116], ["C", 0.6675, 0.6668, 0.0132], ["C", 0.8326, 0.9997, 0.014], ["C", 0.664, 0.1642, 0.0139], ["C", 0.8294, 0.4956, 0.0121], ["C", 0.9988, 0.8332, 0.0102], ["C", 0.9977, 0.3353, 0.0118], ["Si", 0.167, 0.6677, 0.0513], ["Si", 0.3344, 0.0011, 0.0515], ["Si", 0.1666, 0.1677, 0.0513], ["Si", 0.3338, 0.5005, 0.0515], ["Si", 0.5005, 0.8334, 0.0519], ["Si", 0.4998, 0.3342, 0.0508], ["Si", 0.6673, 0.667, 0.0515], ["Si", 0.8338, 0.0004, 0.0518], ["Si", 0.6666, 0.1665, 0.0518], ["Si", 0.8329, 0.4993, 0.0509], ["Si", 0.9999, 0.8335, 0.0504], ["Si", 0.9999, 0.3342, 0.0508], ["C", 0.1667, 0.5, 0.0644], ["C", 0.3333, 0.8333, 0.0644], ["C", 0.1667, 1.0, 0.0644], ["C", 0.3333, 0.3333, 0.0644], ["C", 0.5, 0.6667, 0.0644], ["C", 0.5, 0.1667, 0.0644], ["C", 0.6667, 0.5, 0.0644], ["C", 0.8333, 0.8333, 0.0644], ["C", 0.6667, 1.0, 0.0644], ["C", 0.8333, 0.3333, 0.0644], ["C", 0.0, 0.6667, 0.0644], ["C", 0.0, 0.1667, 0.0644], ["Si", 0.1667, 0.5, 0.1033], ["Si", 0.3333, 0.8333, 0.1033], ["Si", 0.1667, 1.0, 0.1033], ["Si", 0.3333, 0.3333, 0.1033], ["Si", 0.5, 0.6667, 0.1033], ["Si", 0.5, 0.1667, 0.1033], ["Si", 0.6667, 0.5, 0.1033], ["Si", 0.8333, 0.8333, 0.1033], ["Si", 0.6667, 1.0, 0.1033], ["Si", 0.8333, 0.3333, 0.1033], ["Si", 0.0, 0.6667, 0.1033], ["Si", 0.0, 0.1667, 0.1033], ["C", 0.1667, 0.6667, 0.1162], ["C", 0.3333, 0.0, 0.1162], ["C", 0.1667, 0.1667, 0.1162], ["C", 0.3333, 0.5, 0.1162], ["C", 0.5, 0.8333, 0.1162], ["C", 0.5, 0.3333, 0.1162], ["C", 0.6667, 0.6667, 0.1162], ["C", 0.8333, 0.0, 0.1162], ["C", 0.6667, 0.1667, 0.1162], ["C", 0.8333, 0.5, 0.1162], ["C", 0.0, 0.8333, 0.1162], ["C", 0.0, 0.3333, 0.1162], ["Si", 0.1667, 0.6667, 0.1549], ["Si", 0.3333, 0.0, 0.1549], ["Si", 0.1667, 0.1667, 0.1549], ["Si", 0.3333, 0.5, 0.1549], ["Si", 0.5, 0.8333, 0.1549], ["Si", 0.5, 0.3333, 0.1549], ["Si", 0.6667, 0.6667, 0.1549], ["Si", 0.8333, 0.0, 0.1549], ["Si", 0.6667, 0.1667, 0.1549], ["Si", 0.8333, 0.5, 0.1549], ["Si", 0.0, 0.8333, 0.1549], ["Si", 0.0, 0.3333, 0.1549], ["C", 1.0, 0.5, 0.1677], ["C", 0.1667, 0.8333, 0.1677], ["C", 0.0, 0.0, 0.1677], ["C", 0.1667, 0.3333, 0.1677], ["C", 0.3333, 0.6667, 0.1677], ["C", 0.3333, 0.1667, 0.1677], ["C", 0.5, 0.5, 0.1677], ["C", 0.6667, 0.8333, 0.1677], ["C", 0.5, 1.0, 0.1677], ["C", 0.6667, 0.3333, 0.1677], ["C", 0.8333, 0.6667, 0.1677], ["C", 0.8333, 0.1667, 0.1677], ["Si", 1.0, 0.5, 0.2066], ["Si", 0.1667, 0.8333, 0.2066], ["Si", 0.0, 0.0, 0.2066], ["Si", 0.1667, 0.3333, 0.2066], ["Si", 0.3333, 0.6667, 0.2066], ["Si", 0.3333, 0.1667, 0.2066], ["Si", 0.5, 0.5, 0.2066], ["Si", 0.6667, 0.8333, 0.2066], ["Si", 0.5, 1.0, 0.2066], ["Si", 0.6667, 0.3333, 0.2066], ["Si", 0.8333, 0.6667, 0.2066], ["Si", 0.8333, 0.1667, 0.2066], ["C", 0.1667, 0.6667, 0.2195], ["C", 0.3333, 0.0, 0.2195], ["C", 0.1667, 0.1667, 0.2195], ["C", 0.3333, 0.5, 0.2195], ["C", 0.5, 0.8333, 0.2195], ["C", 0.5, 0.3333, 0.2195], ["C", 0.6667, 0.6667, 0.2195], ["C", 0.8333, 0.0, 0.2195], ["C", 0.6667, 0.1667, 0.2195], ["C", 0.8333, 0.5, 0.2195], ["C", 0.0, 0.8333, 0.2195], ["C", 0.0, 0.3333, 0.2195], ["H", 0.1667, 0.6667, 0.2415], ["H", 0.3333, 0.0, 0.2415], ["H", 0.1667, 0.1667, 0.2415], ["H", 0.3333, 0.5, 0.2415], ["H", 0.5, 0.8333, 0.2415], ["H", 0.5, 0.3333, 0.2415], ["H", 0.6667, 0.6667, 0.2415], ["H", 0.8333, 0.0, 0.2415], ["H", 0.6667, 0.1667, 0.2415], ["H", 0.8333, 0.5, 0.2415], ["H", 0.0, 0.8333, 0.2415], ["H", 0.0, 0.3333, 0.2415], ["Ge", 0.5, 0.7327, 0.6175], ["O", 0.2116, 0.5732, 0.6538], ["Ge", 0.7447, 0.5632, 0.932], ["O", 0.5144, 0.8453, 0.7375], ["O", 0.9141, 0.7485, 0.7521], ["O", 0.3655, 0.8731, 0.8057], ["O", 0.7213, 0.7808, 0.7144], ["O", 0.8425, 0.0438, 0.9203], ["O", 0.0619, 0.4358, 0.9196], ["O", 0.496, 0.0262, 0.8525], ["O", 0.1698, 0.841, 0.8466], ["O", 0.9898, 0.0251, 0.596], ["Al", 0.6907, 0.9172, 0.7273], ["O", 0.8241, 0.2984, 0.8822], ["O", 0.9098, 0.427, 0.6707], ["Ge", 0.7772, 0.1329, 0.8966], ["Ge", 0.1667, 0.4604, 0.7203], ["Al", 0.2386, 0.0081, 0.943], ["O", 0.642, 0.1097, 0.6452], ["Ge", 0.1969, 0.402, 0.9317], ["O", 0.3487, 0.6618, 0.5956], ["O", 0.2914, 0.1616, 0.7088], ["O", 0.7247, 0.0013, 0.8164], ["O", 0.5623, 0.196, 0.8], ["O", 0.9986, 0.6828, 0.8011], ["Al", 0.3633, 0.8217, 0.9454], ["O", 0.6644, 0.3049, 0.5961], ["Ge", 0.8479, 0.642, 0.7812], ["O", 0.4125, 0.6329, 0.7902], ["O", 0.6448, 0.2963, 0.9667], ["O", 0.4567, 0.403, 0.8057], ["O", 0.9282, 0.5624, 0.8552], ["Ge", 0.014, 0.0665, 0.9311], ["Ge", 0.057, 0.4047, 0.6621], ["O", 0.5057, 0.9785, 0.9672], ["O", 0.7128, 0.6753, 0.7995], ["Ge", 0.4849, 0.552, 0.7199], ["O", 0.0119, 0.3689, 0.7413], ["O", 0.0065, 0.5308, 0.9659], ["O", 0.5363, 0.4402, 0.7028], ["Ge", 0.362, 0.7027, 0.673], ["O", 0.4632, 0.8151, 0.6445], ["O", 0.7684, 0.2042, 0.7694], ["O", 0.5518, 0.1882, 0.6883], ["Ge", 0.3601, 0.7101, 0.8158], ["O", 0.7562, 0.0954, 0.7135], ["O", 0.5281, 0.6176, 0.6392], ["Ge", 0.4802, 0.2594, 0.7113], ["O", 0.1405, 0.2327, 0.9168], ["O", 0.9496, 0.917, 0.8007], ["O", 0.3102, 0.4534, 0.7353], ["Ge", 0.0051, 0.6788, 0.6104], ["O", 0.1704, 0.3513, 0.9665], ["Al", 0.357, 0.8288, 0.7244], ["O", 0.6711, 0.8362, 0.9675], ["O", 0.9911, 0.025, 0.9664], ["Ge", 0.8749, 0.7647, 0.7177], ["O", 0.1107, 0.3492, 0.6913], ["Ge", 0.0536, 0.588, 0.931], ["Ge", 0.871, 0.5652, 0.6654], ["Ge", 0.0024, 0.0549, 0.7767], ["O", 0.6716, 0.669, 0.921], ["O", 0.4642, 0.6449, 0.6917], ["O", 0.3392, 0.6763, 0.9675], ["O", 0.309, 0.1548, 0.9665], ["Ge", 0.5275, 0.5617, 0.7865], ["O", 0.1705, 0.3285, 0.5956], ["Ge", 0.6042, 0.9511, 0.8448], ["O", 0.9828, 0.2624, 0.6388], ["O", 0.1488, 0.1366, 0.6406], ["O", 0.8626, 0.0234, 0.7511], ["O", 0.5169, 0.0038, 0.5946], ["Ge", 0.4894, 0.045, 0.6652], ["O", 0.3669, 0.532, 0.9209], ["Ge", 0.8651, 0.1934, 0.7403], ["O", 0.2645, 0.9088, 0.7373], ["Ge", 0.8115, 0.8461, 0.8262], ["O", 0.7201, 0.9945, 0.8729], ["O", 0.326, 0.1544, 0.5956], ["O", 0.6649, 0.1263, 0.9238], ["O", 0.8565, 0.6202, 0.6979], ["O", 0.1831, 0.594, 0.827], ["O", 0.156, 0.084, 0.7598], ["Al", 0.674, 0.9883, 0.9482], ["O", 0.526, 0.487, 0.5949], ["Al", 0.8359, 0.1813, 0.8024], ["O", 0.0302, 0.9247, 0.7088], ["O", 0.8525, 0.31, 0.825], ["Al", 0.6664, 0.1515, 0.611], ["O", 0.806, 0.1382, 0.9679], ["O", 0.6533, 0.8253, 0.5962], ["O", 0.5773, 0.5809, 0.7522], ["Ge", 0.5031, 0.2828, 0.8216], ["O", 0.0875, 0.9605, 0.9225], ["O", 0.2091, 0.861, 0.9659], ["Ge", 0.5639, 0.4816, 0.6299], ["O", 0.5234, 0.8272, 0.9289], ["O", 0.4007, 0.8799, 0.6876], ["Al", 0.6487, 0.2785, 0.7698], ["Ge", 0.8016, 0.3771, 0.8518], ["O", 0.8233, 0.1623, 0.5952], ["O", 0.7287, 0.5124, 0.6425], ["Ge", 0.312, 0.1496, 0.6315], ["Ge", 0.3363, 0.9712, 0.8325], ["O", 0.808, 0.6353, 0.9655], ["O", 0.534, 0.2367, 0.743], ["O", 0.6169, 0.385, 0.9195], ["O", 0.5049, 0.5297, 0.966], ["O", 0.4951, 0.7623, 0.8415], ["Ge", 0.5669, 0.2179, 0.9346], ["O", 0.9058, 0.593, 0.9168], ["O", 0.4454, 0.3158, 0.6441], ["O", 0.0145, 0.7, 0.6455], ["O", 0.3335, 0.0157, 0.647], ["O", 0.0013, 0.1977, 0.7929], ["Ge", 0.5235, 0.661, 0.9395], ["Ge", 0.0675, 0.666, 0.8325], ["O", 0.2269, 0.6442, 0.7122], ["O", 0.8515, 0.6757, 0.5956], ["O", 0.3329, 0.1332, 0.8313], ["O", 0.1576, 0.8273, 0.5957], ["O", 0.4027, 0.0662, 0.9257], ["Ge", 0.0542, 0.1829, 0.6171], ["Ge", 0.1865, 0.0116, 0.7295], ["O", 0.0024, 0.5222, 0.5968], ["O", 0.6315, 0.3661, 0.8483], ["O", 0.2164, 0.7391, 0.9225], ["O", 0.7494, 0.4616, 0.7756]]}, "definitions": "The barrier for holes is the channel's valence edge less the insulator's, and that for electrons is the insulator's conduction edge less the channel's. By our own rule, the glass's valence edge passes over one filled level for every 20 anions, which in oxides usually puts it 0.2 to 0.7 eV under the highest, and with nitrogen can put it further. Its conduction edge passes over up to as many empty levels that are spread over fewer than ten atoms.", "run_times": ["r²SCAN and HSE06 on the channel's crystal (8 atoms): 8 s on 16 vCPUs (Intel Xeon).", "melt, quench and vibrations of the glass with PET-MAD, 6 runs (116 atoms): 2,200 to 2,791 s each on 4 vCPUs (AMD EPYC).", "r²SCAN relaxation of the glass in the DFT code, 6 runs (116 atoms): 243 to 450 s each on 16 vCPUs (Intel Xeon).", "levels of the glass in the DFT code, once with HSE06 and twice with dielectric-dependent PBE0, 6 runs (116 atoms): 543 to 1,738 s each on 16 vCPUs (Intel Xeon).", "melt and quench of the insulator on the channel with PET-MAD, 10 runs (296 atoms): 843 to 3,537 s each on 16 vCPUs (AMD EPYC, Intel Xeon).", "r²SCAN relaxation of the stack in the DFT code, 10 runs (392 atoms): 202 to 500 s each on 16 vCPUs (Intel Xeon)."]}